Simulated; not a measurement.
{"formula": "NaAgZr2F11", "space_group": "P-1", "property": "phonon spectrum", "method": {"name": "harmonic phonons by finite displacements in r²SCAN", "program": "The DFT code for the forces and phonopy 4.13 for the interpolation, with our own scripts for the force constants and sums", "known_error": "In our tests of r²SCAN on magnetic insulators, mostly with a U, the highest optical frequency at Γ, without any longitudinal shift, was typically 1% from the measured one and at worst 35% (17 crystals), and the entropy, which lacks the spins' part, up to 22% too low (4)."}, "notes": ["The force constants are from frozen waves at 8 distinct wavevectors, on a superlattice that is at least 11 Å across.", "The LO–TO splitting is from Born charges and ε∞ found by perturbation theory with PBEsol+U, on the crystal as relaxed in PBEsol+U, with a U of 5 eV on Ag, so the longitudinal modes and the highest frequency are less sure than the rest.", "The optical frequencies at Γ are without the shift of the longitudinal modes.", "The sums over the modes are given whether or not the crystal survives to each temperature, and leave out anharmonicity, thermal expansion and the spins' part.", "An instability between the calculated wavevectors could be missed, as could a weak one to a uniform strain.", "The Debye temperature is that of a Debye spectrum with the same mean frequency, and can lie far from the usual one, which rests on the sound waves.", "The dispersion's lines are in the reciprocal axes of the conventional cell, and run from Γ up to the wave that doubles the primitive cell. A point with * is interpolated, which is least sure for the lowest branches, and can make a real mode imaginary. At ζ = 0 the longitudinal modes have their shift for that direction.", "Wavevectors q are in the reciprocal axes of the conventional cell.", "The remaining notes are on the crystal's structure and ground state.", "r²SCAN can choose the wrong magnetic order, or give one to a crystal that really has none."], "caution": "The crystal's structure or ground state is in some doubt; see the notes after the results.", "structure": {"cell": {"a": 5.563, "b": 5.894, "c": 7.83, "alpha": 111.41, "beta": 95.78, "gamma": 105.88}, "sites": [["Na", "1a", 0, 0, 0], ["Ag", "1g", 0, 0.5, 0.5], ["Zr", "2i", 0.4906, 0.2631, 0.7695], ["F", "1f", 0.5, 0, 0.5], ["F", "2i", 0.2236, 0.9351, 0.7385], ["F", "2i", 0.2744, 0.5089, 0.3413], ["F", "2i", 0.2248, 0.8069, 0.1163], ["F", "2i", 0.2029, 0.3566, 0.6615], ["F", "2i", 0.3568, 0.3395, 0.0265]], "relaxed_in": "r²SCAN", "starting_structure": "a measured one from the Crystallography Open Database"}, "values": {"has_imaginary_modes": false, "highest_frequency_cm-1": 656, "optical_frequencies_at_gamma_cm-1": [57, 64, 75, 80, 86, 92, 100, 116, 119, 123, 132, 136, 146, 151, 168, 177, 191, 193, 209, 218, 223, 227, 238, 243, 258, 261, 277, 311, 322, 367, 371, 405, 410, 434, 472, 478, 485, 497, 545, 573, 601, 616], "highest_longitudinal_frequency_at_gamma_cm-1": 656, "frequencies_at_zone_boundary_cm-1": {"q = (1/2, 1/2, 1/2)": [28, 39, 51, 59, 72, 86, 87, 94, 104, 110, 114, 115, 124, 129, 139, 145, 146, 169, 177, 186, 189, 202, 211, 224, 228, 230, 235, 253, 271, 308, 313, 325, 371, 391, 408, 435, 466, 472, 490, 491, 513, 562, 564, 607, 619], "q = (0, 0, 1/2)": [33, 46, 48, 57, 76, 78, 86, 88, 92, 99, 102, 113, 132, 132, 145, 151, 159, 173, 192, 200, 206, 211, 213, 222, 235, 244, 251, 264, 269, 277, 289, 312, 368, 389, 394, 434, 467, 478, 484, 487, 502, 582, 585, 612, 618], "q = (1/2, 0, 0)": [38, 51, 55, 68, 74, 80, 88, 93, 104, 107, 113, 115, 118, 124, 132, 137, 155, 160, 181, 183, 196, 207, 213, 222, 230, 233, 235, 258, 268, 296, 320, 324, 369, 377, 397, 422, 434, 472, 488, 507, 535, 537, 601, 610, 629], "q = (0, 1/2, 1/2)": [38, 46, 65, 70, 73, 77, 83, 88, 92, 98, 98, 115, 127, 128, 138, 152, 160, 173, 177, 180, 185, 196, 201, 219, 235, 239, 256, 260, 262, 301, 318, 319, 368, 388, 395, 414, 434, 474, 489, 506, 529, 544, 602, 605, 622], "q = (1/2, 1/2, 0)": [42, 52, 68, 76, 85, 86, 94, 98, 103, 104, 109, 122, 122, 126, 135, 147, 152, 157, 178, 200, 202, 206, 209, 216, 222, 243, 252, 270, 274, 287, 290, 312, 370, 384, 393, 426, 469, 477, 483, 508, 540, 549, 565, 606, 629], "q = (0, 1/2, 0)": [45, 50, 51, 67, 77, 80, 81, 92, 93, 102, 105, 113, 121, 140, 148, 152, 172, 178, 180, 188, 201, 206, 211, 219, 228, 235, 261, 262, 277, 278, 294, 305, 368, 379, 417, 419, 425, 478, 496, 501, 545, 553, 581, 612, 613], "q = (1/2, 0, 1/2)": [46, 54, 60, 68, 70, 76, 83, 94, 106, 111, 112, 114, 119, 135, 135, 157, 162, 177, 178, 192, 198, 205, 211, 216, 226, 236, 262, 264, 269, 277, 292, 308, 373, 392, 406, 423, 431, 478, 484, 501, 527, 574, 583, 614, 616]}, "dispersion_cm-1": {"(ζ, 0, 0)": {"ζ = 0": [0, 0, 0, 57, 64, 77, 80, 88, 92, 101, 116, 119, 123, 134, 136, 151, 162, 169, 177, 193, 194, 211, 218, 223, 236, 238, 243, 258, 261, 279, 311, 324, 371, 373, 405, 410, 434, 478, 481, 497, 522, 573, 601, 607, 638], "ζ = 1/4*": [30, 43, 47, 52, 74, 78, 83, 87, 102, 104, 111, 117, 122, 130, 134, 138, 158, 165, 172, 189, 199, 211, 216, 224, 232, 235, 236, 258, 268, 286, 317, 322, 370, 376, 398, 419, 435, 473, 485, 502, 525, 558, 605, 606, 634], "ζ = 1/2": [38, 51, 55, 68, 74, 80, 88, 93, 104, 107, 113, 115, 118, 124, 132, 137, 155, 160, 181, 183, 196, 207, 213, 222, 230, 233, 235, 258, 268, 296, 320, 324, 369, 377, 397, 422, 434, 472, 488, 507, 535, 537, 601, 610, 629]}, "(0, ζ, 0)": {"ζ = 0": [0, 0, 0, 57, 64, 78, 80, 87, 92, 105, 116, 122, 127, 132, 136, 151, 160, 168, 177, 193, 194, 210, 219, 223, 235, 238, 251, 261, 275, 283, 311, 323, 368, 371, 410, 415, 436, 478, 482, 497, 544, 573, 580, 601, 622], "ζ = 1/4*": [26, 38, 54, 68, 72, 76, 81, 86, 96, 101, 106, 113, 123, 129, 141, 152, 164, 175, 186, 188, 193, 209, 218, 229, 230, 237, 251, 257, 278, 286, 300, 315, 362, 378, 414, 420, 429, 480, 488, 500, 543, 564, 581, 604, 620], "ζ = 1/2": [45, 50, 51, 67, 77, 80, 81, 92, 93, 102, 105, 113, 121, 140, 148, 152, 172, 178, 180, 188, 201, 206, 211, 219, 228, 235, 261, 262, 277, 278, 294, 305, 368, 379, 417, 419, 425, 478, 496, 501, 545, 553, 581, 612, 613]}, "(0, 0, ζ)": {"ζ = 0": [0, 0, 0, 57, 64, 78, 80, 88, 92, 101, 116, 122, 128, 136, 140, 149, 151, 171, 177, 193, 195, 212, 219, 223, 238, 241, 255, 261, 267, 280, 311, 323, 371, 375, 410, 429, 470, 472, 478, 497, 502, 573, 599, 601, 618], "ζ = 1/4*": [23, 25, 57, 62, 63, 73, 85, 90, 94, 98, 103, 117, 128, 135, 143, 148, 153, 175, 185, 191, 203, 211, 214, 226, 238, 242, 250, 265, 271, 278, 298, 317, 370, 379, 404, 432, 468, 474, 481, 493, 503, 576, 591, 608, 618], "ζ = 1/2": [33, 46, 48, 57, 76, 78, 86, 88, 92, 99, 102, 113, 132, 132, 145, 151, 159, 173, 192, 200, 206, 211, 213, 222, 235, 244, 251, 264, 269, 277, 289, 312, 368, 389, 394, 434, 467, 478, 484, 487, 502, 582, 585, 612, 618]}}, "density_of_states": {"bin_width_cm-1": 40, "percent_of_modes": [2, 11, 14, 11, 9, 12, 7, 6, 1, 5, 5, 4, 4, 4, 3, 5, 0]}, "mean_frequency_cm-1": 257, "mean_frequency_by_element_cm-1": {"Na": 170, "Ag": 157, "Zr": 244, "F": 277}, "debye_temperature_of_the_mean_frequency_K": 494, "widest_gap_cm-1": 36, "branch_groups": [{"branches": 32, "range_cm-1": [0, 325], "kinetic_energy_percent": {"F": 67, "Zr": 15}}, {"branches": 13, "range_cm-1": [361, 656], "kinetic_energy_percent": {"F": 89, "Zr": 10}}], "zero_point_energy_meV_per_atom": 47.9, "vibrational_free_energy_meV_per_atom": {"50 K": 47, "100 K": 44, "200 K": 29, "298 K": 4, "600 K": -110, "1000 K": -319}, "vibrational_entropy_J_per_K_mol_atoms": {"50 K": 3.2, "100 K": 9.3, "200 K": 19.8, "298 K": 27.8, "600 K": 43.7, "1000 K": 56.1}, "isochoric_heat_capacity_J_per_K_mol_atoms": {"50 K": 5.8, "100 K": 11.9, "200 K": 18.4, "298 K": 21.3, "600 K": 23.9, "1000 K": 24.5}, "isochoric_specific_heat_at_298_K_J_per_g_K": 0.611, "mean_on_site_force_constant_N_per_m": {"Na": 47, "Ag": 222, "Zr": 454, "F": 121}, "rms_displacement_along_one_axis_at_298_K_Å": {"Na": 0.165, "Ag": 0.105, "Zr": 0.104, "F": 0.166}, "rms_displacement_along_one_axis_at_0_K_Å": {"Na": 0.075, "Ag": 0.039, "Zr": 0.037, "F": 0.074}, "rms_displacement_by_axis_at_298_K_Å": {"Na": {"a": 0.129, "b": 0.143, "c": 0.18}, "Ag": {"a": 0.105, "b": 0.11, "c": 0.097}, "Zr": {"a": 0.108, "b": 0.108, "c": 0.094}, "F": {"a": 0.171, "b": 0.168, "c": 0.154}}}, "ground_state": {"method": "r²SCAN", "program": "dft", "energy_above_hull_meV_per_atom": 26, "magnetic_order": "ferromagnetic", "kind_of_order_is_decided_in_this_method": false}, "notes_on_the_results": {"notes": ["The zone's boundary is listed only where a wave doubles the cell. The softest mode there has 41% of its kinetic energy on F, 38% on Zr and 20% on Ag. F moves furthest.", "The forces are those of its calculated ferromagnetic order at 0 K.", "The remaining notes are on the crystal's structure and ground state.", "The crystal's relaxation moved far from the starting structure.", "The magnetic order is undecided, since the lowest states are too close to rank with confidence.", "Without a U, the gap in r²SCAN of a compound with moments on an open d shell can be several times too narrow."]}, "run_times": {"this_property": ["r²SCAN single point, 226 runs (spin-polarised): from 19 s (15 atoms, 128 k-points) to 76 s (30 atoms, 64 k-points) on 16 vCPUs, summing to 2.7 h.", "PBEsol+U single point, 4 runs (15 atoms, spin-polarised): from 11 s (24 k-points, light settings) to 20 s (48 k-points) on 4 vCPUs (AMD EPYC), summing to 60 s.", "PBEsol+U single point (15 atoms, 196 k-points, spin-polarised): 18 s on 16 vCPUs (AMD EPYC).", "PBEsol+U search for the lowest filling of the orbitals, 2 runs (15 atoms, spin-polarised, light settings): 9 s (12 k-points) and 20 s (18 k-points) on 4 vCPUs (AMD EPYC).", "PBEsol+U relaxation (15 atoms, 48 k-points, spin-polarised, 11 steps): 23 s on 16 vCPUs (AMD EPYC).", "PBEsol+U single point with band energies, 3 runs (15 atoms, 196 k-points, spin-polarised): from 18 s (bands at 44 k-points) to 24 s (bands at 157 k-points) on 16 vCPUs (AMD EPYC), summing to 62 s.", "PBEsol+U DFPT permittivity and Born charges with their ground state (15 atoms, 75 k-points, further k-points of its own for the field's response, spin-polarised): 56 s on 16 vCPUs (AMD EPYC).", "phonopy, phonon spectrum and thermal properties from given force constants (15 atoms): 8 s on 4 vCPUs (AMD EPYC).", "phonopy, phonon density of states from given force constants (15 atoms): 5 s on 4 vCPUs (AMD EPYC).", "phonopy, phonon dispersion from given force constants (15 atoms): 2 s on 4 vCPUs (AMD EPYC).", "Together these used 43 vCPU-hours."]}}